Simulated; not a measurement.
{"formula": "YP", "space_group": "Fm-3m", "property": "Seebeck coefficient against doping and temperature", "of": {"carriers": "holes"}, "method": {"name": "Boltzmann equation at a constant relaxation time, on r²SCAN's bands with spin–orbit coupling", "program": "The DFT code and BoltzTraP2 26.3.1", "known_error": "In our tests on six undoped semimetals at 300 K, it had the wrong sign in four, and missed the measured coefficients by 9 to 177 μV/K. In later tests with the DFT code on ScAs and WSi₂, whose bands overlap by over 1 eV, it had the right signs, and missed their small coefficients by up to 7 μV/K. Our only test on a doped crystal whose bands overlap by over 0.1 eV in r²SCAN was Cu₃SbSe₄, which is really a semiconductor, and there it missed measured coefficients by up to 340 μV/K."}, "notes": ["BoltzTraP2 interpolated the bands from 451 k-points that symmetry leaves distinct, and misses further points near the edges by about 1 meV.", "Each mass is that of one parabolic band with as many holes and the same conductivity or Seebeck coefficient. Those are of the holes alone, and count the undoped crystal's own among them.", "While one sign of carrier conducts, the coefficient depends on how the relaxation time changes with energy, and not on its length. The second set of values has scattering in proportion to the density of states, which in doped crystals missed measurements by more, nearly always falling short, and sometimes had the wrong sign. Among undoped semimetals it had the measured sign in CoSi, NbP, NbAs, TaAs and ScAs, but on r²SCAN's bands not in Fe₂VAl.", "Doping only moves the Fermi level in the static crystal's bands, which is crude at 10²¹ per cm³. Phonon drag and polarons are left out, and whether the crystal can be so doped or so heated isn't calculated."], "caution": "Some of these results are doubtful; see the notes after them.", "structure": {"cell": {"a": 5.683}, "sites": [["Y", "4a", 0, 0, 0], ["P", "4b", 0.5, 0.5, 0.5]], "relaxed_in": "r²SCAN", "starting_structure": "a measured one from the Crystallography Open Database"}, "values": {"net_doping_per_cm3": [1e+18, 1e+19, 1e+20, 1e+21], "seebeck_coefficient_microvolt_per_K": {"300 K": [-6, -6, -4, 19], "600 K": [-12, -11, -7, 32], "900 K": [-16, -15, -9, 43]}, "seebeck_coefficient_with_scattering_by_density_of_states_microvolt_per_K": {"300 K": [-6, -6, -5, 5], "600 K": [-13, -12, -9, 8], "900 K": [-18, -17, -14, 6]}, "conductivity_over_relaxation_time_1e18_per_ohm_m_s": {"300 K": [58, 57, 56, 75], "600 K": [60, 59, 58, 76], "900 K": [63, 63, 62, 78]}, "undoped_seebeck_coefficient_microvolt_per_K": {"300 K": -6, "600 K": -12, "900 K": -16}, "undoped_seebeck_coefficient_with_scattering_by_density_of_states_microvolt_per_K": {"300 K": -6, "600 K": -13, "900 K": -18}, "undoped_conductivity_over_relaxation_time_1e18_per_ohm_m_s": {"300 K": 58, "600 K": 60, "900 K": 63}, "undoped_carriers_of_each_sign_per_cm3": {"300 K": 2.4e+20, "600 K": 2.6e+20, "900 K": 2.9e+20}, "fermi_level_below_the_valence_band_top_eV": {"300 K": [0.29, 0.3, 0.33, 0.6], "600 K": [0.29, 0.3, 0.33, 0.59], "900 K": [0.29, 0.3, 0.32, 0.58]}, "conductivity_mass_in_electron_masses": {"300 K": [0.29, 0.29, 0.29, 0.38], "600 K": [0.3, 0.3, 0.3, 0.38], "900 K": [0.31, 0.31, 0.32, 0.39]}, "seebeck_mass_in_electron_masses": {"300 K": [0.54, 0.54, 0.55, 0.67], "600 K": [0.55, 0.55, 0.56, 0.68], "900 K": [0.57, 0.57, 0.58, 0.7]}, "highest_power_factor_over_relaxation_time_1e10_W_per_m_K2_s": {"300 K": 2.6, "600 K": 8.0, "900 K": 14}, "doping_at_that_power_factor_per_cm3": {"300 K": 1e+21, "600 K": 1e+21, "900 K": 1e+21}, "seebeck_coefficient_at_that_power_factor_microvolt_per_K": {"300 K": 19, "600 K": 32, "900 K": 43}, "overlap_of_these_bands_eV": 0.56}, "ground_state": {"method": "r²SCAN", "program": "dft", "energy_above_hull_meV_per_atom": 0, "magnetic_order": "none"}, "notes_on_the_results": {"notes": ["The undoped crystal's own electrons and holes change the coefficient by 10 μV/K or more up to 10²⁰ per cm³ at 300 K, up to 10²⁰ at 600 K and up to 10²¹ at 900 K, and the second set's often at heavier doping and lower temperature too. Those values, of which some even have their sign reversed, hang on the overlap, and on giving electrons and holes the same relaxation time. r²SCAN can close a real gap. HSE06 gives these bands no gap.", "The bands have an overlap of 0.56 eV, against an overlap of 0.53 eV without spin–orbit coupling. A narrow gap or an overlap can change much with the method, and these results with it.", "Within 0.3 eV of their top, the valence bands have maxima at Γ (one valley, shared by 2 bands) and at Γ (one valley, 0.10 eV lower).", "If the real crystal has a gap, even HSE06 may leave it too narrow or closed, since the structure was relaxed without one, which can move the bonds that set it.", "The undoped values hang on the overlap, and the coefficient above all on the assumption that electrons and holes have the same relaxation time.", "The highest power factor is sought among the dopings of 10¹⁷ to 10²¹ per cm³ that give the coefficient the carriers' own sign, and leave the Fermi level within 0.5 eV of the overlap. At 300, 600 and 900 K it is still rising at one of those limits. At 300, 600 and 900 K its coefficient is under 100 μV/K in size, so the carriers' own conduction of heat would leave a poor thermoelectric."]}, "run_times": {"this_property": ["r²SCAN+SOC single point with band energies, 4 runs (2 atoms, 10×10×10 k-mesh): from 6 s (bands at 81 k-points) to 9 s (bands at 239 k-points) on 4 vCPUs (AMD EPYC), summing to 31 s.", "BoltzTraP2, band interpolation and Boltzmann transport (2 atoms, 4 bands, 451 irreducible k-points): 29 s on 4 vCPUs (AMD EPYC).", "BoltzTraP2, band interpolation and search for valleys (2 atoms, 4 bands, 451 irreducible k-points): 35 s on 4 vCPUs (AMD EPYC).", "Together these used 6.3 vCPU-minutes."]}}